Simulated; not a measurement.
{"series": "Core levels of the products of the adsorption of the compounds MI4 on Si(100)-(2×1), with one Cl on each dimer atom", "what_changes": "the central atom M", "about": "These values are gathered from the members' own records, and the series may have further members that aren't given here. A pair of members is compared in the methods that have both. The methods disagree on it if two put it in opposite orders, each by more than any stated margin, and it's otherwise too close to tell if one is within that margin. Signs are counted likewise. A percentage is null where the mean size is within the margin. Agreement between methods doesn't show that they're right.", "quantities": [{"quantity": "shift of the named atom's line from the free molecule's, in eV", "methods_and_checks": ["Plane-wave PAW DFT in VASP 6.6.1, as the difference of total energies with and without a core hole, corrected on a surface for the hole's periodic images. Each functional takes the same structure, which r²SCAN+rVV10 in our DFT code relaxed, mostly from a learned potential's proposal. Each element's binding energies are tied to one measured line, so the functionals' agreement on their size shows little, and it's their changes between members that test them. The runs have a frozen core, and on our test molecules r²SCAN's 2p shifts of Al, Si, P and S were on average 6 to 7% larger than all-electron PySCF's, by up to 0.6 eV, and some metals' were off by as large a share or more. A small shift whose initial- and final-state parts nearly cancel can be off by a larger one. A member with unlike atoms of an element gives the sort that its note names. Unless the quantity names an element, that atom can be of another element from one member to the next, as the one that binds comes first. Outside metals each face has its own zero, its vacuum level, so a change of binding energy between faces includes that of their potentials, and spectra wouldn't show it as it stands. Members can differ in their site and coverage, and their own records have the known errors."], "members": [{"member": "TiI4", "note": "Its energy was slow to settle, probably as electrons drifted into a level that the hole pulls down, so every functional's value may include some or all of that transfer. Its values, but for PBEsol's, are from a second start, which stops sooner, with less transfer of electrons, and where a transfer is real the first may be the better.", "HSE06": -0.63, "PBEsol": -0.72}, {"member": "HfI4", "note": "4f7/2 of Hf in HfI3, bonded to 3 I, and to Cl of the surface; counted from free HfI4's Hf bonded to 4 I; its sort is unchecked against measurements", "r²SCAN": -0.74, "HSE06": -0.74, "PBEsol": -0.78}]}, {"quantity": "I 3d5/2 binding energy from the clean face's vacuum level, in eV", "methods_and_checks": ["Plane-wave PAW DFT in VASP 6.6.1, as the difference of total energies with and without a core hole, corrected on a surface for the hole's periodic images. Each functional takes the same structure, which r²SCAN+rVV10 in our DFT code relaxed, mostly from a learned potential's proposal. Each element's binding energies are tied to one measured line, so the functionals' agreement on their size shows little, and it's their changes between members that test them. The runs have a frozen core, and on our test molecules r²SCAN's 2p shifts of Al, Si, P and S were on average 6 to 7% larger than all-electron PySCF's, by up to 0.6 eV, and some metals' were off by as large a share or more. A small shift whose initial- and final-state parts nearly cancel can be off by a larger one. A member with unlike atoms of an element gives the sort that its note names. Unless the quantity names an element, that atom can be of another element from one member to the next, as the one that binds comes first. Outside metals each face has its own zero, its vacuum level, so a change of binding energy between faces includes that of their potentials, and spectra wouldn't show it as it stands. Members can differ in their site and coverage, and their own records have the known errors."], "members": [{"member": "TiI4", "note": "3d5/2 of I, bonded to Si of the surface; its sort is unchecked against measurements", "r²SCAN": 625.0, "HSE06": 625.03, "PBEsol": 624.95}, {"member": "HfI4", "note": "3d5/2 of I, bonded to Si of the surface; its sort is unchecked against measurements", "r²SCAN": 625.02, "HSE06": 625.05, "PBEsol": 624.96}], "agreement": {"margin": 0.1, "all methods": {"on_each_member's_sign": {"agree": 2, "disagree": 0}, "on_each_pair's_order": {"agree": 0, "disagree": 0, "too_close_to_tell": 1}}, "HSE06 against r²SCAN": {"on_each_member's_sign": {"agree": 2, "disagree": 0}, "on_each_pair's_order": {"agree": 0, "disagree": 0, "too_close_to_tell": 1}, "mean_difference": 0.03, "mean_absolute_difference_as_percent_of_the_mean_size": 0.0, "mean_absolute_difference_in_changes_between_members_as_percent_of_their_mean_size": null}, "PBEsol against r²SCAN": {"on_each_member's_sign": {"agree": 2, "disagree": 0}, "on_each_pair's_order": {"agree": 0, "disagree": 0, "too_close_to_tell": 1}, "mean_difference": -0.055, "mean_absolute_difference_as_percent_of_the_mean_size": 0.0, "mean_absolute_difference_in_changes_between_members_as_percent_of_their_mean_size": null}}}, {"quantity": "shift from the substrate's own line, of a surface atom that the species has changed, in eV", "methods_and_checks": ["Plane-wave PAW DFT in VASP 6.6.1, as the difference of total energies with and without a core hole, corrected on a surface for the hole's periodic images. Each functional takes the same structure, which r²SCAN+rVV10 in our DFT code relaxed, mostly from a learned potential's proposal. Each element's binding energies are tied to one measured line, so the functionals' agreement on their size shows little, and it's their changes between members that test them. The runs have a frozen core, and on our test molecules r²SCAN's 2p shifts of Al, Si, P and S were on average 6 to 7% larger than all-electron PySCF's, by up to 0.6 eV, and some metals' were off by as large a share or more. A small shift whose initial- and final-state parts nearly cancel can be off by a larger one. A member with unlike atoms of an element gives the sort that its note names. Unless the quantity names an element, that atom can be of another element from one member to the next, as the one that binds comes first. Outside metals each face has its own zero, its vacuum level, so a change of binding energy between faces includes that of their potentials, and spectra wouldn't show it as it stands. Members can differ in their site and coverage, and their own records have the known errors."], "members": [{"member": "TiI4", "note": "2p3/2 of surface Si bonded to 3 Si, and to I of the species; its sort is unchecked against measurements", "r²SCAN": 0.62, "HSE06": 0.63, "PBEsol": 0.55}, {"member": "HfI4", "note": "2p3/2 of surface Si bonded to 3 Si, and to I of the species; its sort is unchecked against measurements", "r²SCAN": 0.63, "HSE06": 0.64, "PBEsol": 0.56}], "agreement": {"margin": 0.1, "all methods": {"on_each_member's_sign": {"agree": 2, "disagree": 0}, "on_each_pair's_order": {"agree": 0, "disagree": 0, "too_close_to_tell": 1}}, "HSE06 against r²SCAN": {"on_each_member's_sign": {"agree": 2, "disagree": 0}, "on_each_pair's_order": {"agree": 0, "disagree": 0, "too_close_to_tell": 1}, "mean_difference": 0.01, "mean_absolute_difference_as_percent_of_the_mean_size": 1.6, "mean_absolute_difference_in_changes_between_members_as_percent_of_their_mean_size": null}, "PBEsol against r²SCAN": {"on_each_member's_sign": {"agree": 2, "disagree": 0}, "on_each_pair's_order": {"agree": 0, "disagree": 0, "too_close_to_tell": 1}, "mean_difference": -0.07, "mean_absolute_difference_as_percent_of_the_mean_size": 11.2, "mean_absolute_difference_in_changes_between_members_as_percent_of_their_mean_size": null}}}]}